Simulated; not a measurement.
{"formula": "C10H14N3NaO5S", "space_group": "P-1", "property": "refractive index and optical absorption", "method": {"name": "r²SCAN+rVV10 by independent particles, moved to HSE06's gap, without excitons, local fields, phonons or spin–orbit coupling", "program": "dft", "known_error": "In our tests on 54 crystals with direct gaps over 1.2 eV, it missed the refractive index measured below the gap by 3% on average, while Abbe numbers were about a quarter too high, and absorption near the edge was often only half the measured."}, "notes": ["Local fields would lower the index and the absorption most for light polarised perpendicular to its layers. In our tests on four layered semiconductors, that index less the one within the layers was 0.2 to 0.6 too high, so a large birefringence may be half the real one, and a small one many times too small or of the wrong sign.", "The onsets share the error of HSE06's gap. In our tests on 150 semiconductors to which it gave 1 to 4 eV, HSE06 missed the measured gap by 0.3 eV on average, and was up to about 1 eV too narrow in ionic ones.", "The remaining notes are on the crystal's structure and ground state.", "The gap in r²SCAN+rVV10 is typically 20 to 30% too narrow, by our tests."], "structure": {"cell": {"a": 6.65, "b": 7.453, "c": 13.96, "alpha": 97.75, "beta": 93.67, "gamma": 112.21}, "sites": [["Na", "1a", 0, 0, 0], ["Na", "1c", 0, 0.5, 0], ["C", "2i", 0.0904, 0.2943, 0.4868], ["C", "2i", 0.1115, 0.156, 0.6394], ["C", "2i", 0.1714, 0.343, 0.4011], ["C", "2i", 0.192, 0.2127, 0.5496], ["C", "2i", 0.2637, 0.823, 0.2013], ["C", "2i", 0.294, 0.5536, 0.8187], ["C", "2i", 0.3599, 0.3149, 0.3763], ["C", "2i", 0.375, 0.1797, 0.5221], ["C", "2i", 0.3722, 0.6485, 0.731], ["C", "2i", 0.46, 0.2306, 0.437], ["O", "2i", 0.1367, 0.9463, 0.8503], ["O", "2i", 0.1352, 0.5819, 0.851], ["O", "2i", 0.2302, 0.3313, 0.0159], ["O", "2i", 0.3872, 0.4507, 0.8511], ["O", "2i", 0.4327, 0.3731, 0.2928], ["N", "2i", 0.0477, 0.8062, 0.3282], ["N", "2i", 0.1097, 0.8704, 0.2438], ["N", "2i", 0.3586, 0.7265, 0.2484], ["H", "2i", 0.0547, 0.683, 0.4939], ["H", "2i", 0.0303, 0.9432, 0.2092], ["H", "2i", 0.091, 0.4022, 0.3512], ["H", "2i", 0.1193, 0.8076, 0.8445], ["H", "2i", 0.192, 0.08, 0.6794], ["H", "2i", 0.2942, 0.0203, 0.8692], ["H", "2i", 0.2412, 0.575, 0.67], ["H", "2i", 0.2947, 0.3671, 0.956], ["H", "2i", 0.2918, 0.6745, 0.307], ["H", "2i", 0.3516, 0.3929, 0.0679], ["H", "2i", 0.3989, 0.8043, 0.747], ["H", "2i", 0.3973, 0.7961, 0.5816], ["H", "2i", 0.454, 0.1142, 0.5688], ["H", "2i", 0.4502, 0.6611, 0.2133], ["S", "2i", 0.3345, 0.8914, 0.0928]], "relaxed_in": "r²SCAN+rVV10", "starting_structure": "a measured one from the Crystallography Open Database"}, "values": {"refractive_index_at_long_wavelengths": 1.82, "electronic_permittivity": 3.38, "refractive_index_at_589_nm": 1.91, "refractive_index_at_589_nm_by_polarisation": {"at 49° from b": 1.55, "at 41° from b": 1.84, "at 34° from c": 2.34}, "birefringence_at_long_wavelengths": 0.6, "birefringence_at_589_nm": 0.787, "abbe_number": 10, "onset_of_direct_absorption_at_1_per_μm_eV": 3.51, "onset_above_band_gap_eV": 0.04, "onset_of_direct_absorption_at_10_per_μm_eV": 3.51, "direct_absorption_at_589_nm_per_μm": 0, "efficiency_of_an_ideal_solar_cell_0.5_μm_thick_by_direct_absorption_percent": 1.2}, "ground_state": {"method": "r²SCAN+rVV10", "program": "dft", "energy_above_hull_meV_per_atom": 175, "magnetic_order": "none"}, "notes_on_the_results": {"notes": ["Every transition is moved up by 0.74 eV, which makes the least direct gap 3.51 eV, as in HSE06. The band gap in HSE06 is 3.48 eV, and without phonons nothing is absorbed between the two.", "The transition across r²SCAN+rVV10's least direct gap, at Γ, is allowed: its Kane energy 2|p|²/m is 2.06 eV, as a mean over polarisations.", "Some polarisation reaches 1 per μm at 3.51 eV, and each has done so by 4.18 eV. But they don't all reach it at once until 4.50 eV.", "Up to 11 eV, the mean ε₂, smoothed by 0.1 eV, has 6 peaks, of which the lowest in energy and the most prominent are 7.4 at 3.6 eV, 2.4 at 6.1 eV, 2.3 at 7.7 eV and 2.6 at 10.8 eV.", "The mean indices, the absorption, its onsets and the efficiency are from n and k averaged over the three principal polarisations, whose permittivities are the eigenvalues of the complex tensor. The electronic permittivity is the mean of those eigenvalues in the static limit, and so needn't be the mean index squared."]}, "run_times": {"this_property": ["HSE06 single point with band energies (68 atoms, 18 k-points, bands at 10 k-points): 55 s on 32 vCPUs (AMD EPYC).", "r²SCAN+rVV10 single point with independent-particle optics, 2 runs (68 atoms, 32 k-points): 41 s (1 k-point for the optics, 93 empty bands) and 29 min (157 empty bands, k·p interpolation between the k-points) on 16 vCPUs (AMD EPYC).", "Together these used 8.5 vCPU-hours."]}}